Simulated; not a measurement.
{"formula": "Sc4HfZr3", "space_group": "Pmn2_1", "property": "Bader charges", "method": {"name": "r²SCAN, with Bader's analysis of the density", "program": "our DFT code", "known_error": "In our tests on over 100 crystals, our DFT code's and VASP's mean charges of an element differed by 0.01 e in the median, and by about 0.3 e at most, in perchlorates, where our DFT code's match a calculation with all the electrons."}, "notes": ["Sites are numbered by element in the order of the structure's list, and are given only where an element's atoms differ by 0.05 e or more.", "A Bader charge is not an oxidation state: in a salt it's usually smaller, and in an alloy it also counts how the atoms share the space.", "Our own script averages the atoms' charges, and gives any maximum of the density on a bond between two like atoms of a non-metal or metalloid to those atoms.", "Electrons between the atoms, as in an electride, count as an atom's unless the density has a maximum there.", "The values leave out spin–orbit coupling."], "structure": {"cell": {"a": 10.221, "b": 6.636, "c": 5.625}, "sites": [["Sc", "2a", 0, 0.1317, 0], ["Sc", "2a", 0, 0.8665, 0.4971], ["Sc", "4b", 0.2486, 0.8677, 0.8524], ["Hf", "2a", 0, 0.6162, 0.0116], ["Zr", "2a", 0, 0.3832, 0.5109], ["Zr", "4b", 0.2498, 0.3845, 0.8369]], "relaxed_in": "r²SCAN", "starting_structure": "a calculated one from the Alexandria database"}, "values": {"mean_charges_e": {"Sc": 1.01, "Hf": -1.56, "Zr": -0.83}, "charges_of_unlike_sites_e": {"Zr1": -0.79, "Zr2": -0.84}, "mean_basin_volumes_Å3": {"Sc": 15.8, "Hf": 35.5, "Zr": 30.6}}, "ground_state": {"method": "r²SCAN", "program": "our DFT code", "energy_above_hull_meV_per_atom": 28, "magnetic_order": "none"}, "run_times": {"this_property": ["Our DFT code, r²SCAN single point with Bader charges (16 atoms, 240 k-points): 49 s on 16 vCPUs (AMD EPYC)."]}}